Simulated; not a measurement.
{"series": "Core levels after adsorption of the hydrides of group 15 on bare GaN(10-10)", "what_changes": "the element", "about": "These values are gathered from the members' own records, and the series may have further members that aren't given here. A pair of members is compared in the methods that have both. The methods disagree on it if two put it in opposite orders, each by more than any stated margin, and it's otherwise too close to tell if one is within that margin. Signs are counted likewise. A percentage is null where the mean size is within the margin. Agreement between methods doesn't show that they're right.", "quantities": [{"quantity": "shift of the named atom's line from the free molecule's, in eV", "methods_and_checks": ["Plane-wave PAW DFT in VASP 6.6.1, as the difference of total energies with and without a core hole, corrected on a surface for the hole's periodic images. Each functional takes the same structure, which r²SCAN+rVV10 in our DFT code relaxed, mostly from a learned potential's proposal. Each element's binding energies are tied to one measured line, so the functionals' agreement on their size shows little, and it's their changes between members that test them. The runs have a frozen core, and on our test molecules r²SCAN's 2p shifts of Al, Si, P and S were on average 6 to 7% larger than all-electron PySCF's, by up to 0.6 eV, and some metals' were off by as large a share or more. A small shift whose initial- and final-state parts nearly cancel can be off by a larger one. A member with unlike atoms of an element gives the sort that its note names. Unless the quantity names an element, that atom can be of another element from one member to the next, as the one that binds comes first. Outside metals each face has its own zero, its vacuum level, so a change of binding energy between faces includes that of their potentials, and spectra wouldn't show it as it stands. Members can differ in their site and coverage, and their own records have the known errors."], "members": [{"member": "NH3", "note": "1s of N in NH3, bonded to 3 H, and to Ga of the surface; counted from free NH3's N bonded to 3 H; its sort is unchecked against measurements", "r²SCAN": 0.18, "HSE06": 0.21, "PBEsol": 0.12}, {"member": "PH3", "note": "2p3/2 of P in PH3, bonded to 3 H, and to Ga of the surface; counted from free PH3's P bonded to 3 H; its sort is unchecked against measurements", "r²SCAN": -0.2, "HSE06": -0.16, "PBEsol": -0.31}, {"member": "AsH3", "note": "3d5/2 of As in AsH3, bonded to 3 H, and to Ga of the surface; counted from free AsH3's As bonded to 3 H; its sort is unchecked against measurements", "r²SCAN": -0.38, "HSE06": -0.34, "PBEsol": -0.48}], "agreement": {"margin": 0.1, "all methods": {"on_each_member's_sign": {"agree": 3, "disagree": 0}, "on_each_pair's_order": {"agree": 3, "disagree": 0}}, "HSE06 against r²SCAN": {"on_each_member's_sign": {"agree": 3, "disagree": 0}, "on_each_pair's_order": {"agree": 3, "disagree": 0}, "mean_difference": 0.0367, "mean_absolute_difference_as_percent_of_the_mean_size": 14.5, "mean_absolute_difference_in_changes_between_members_as_percent_of_their_mean_size": 1.8}, "PBEsol against r²SCAN": {"on_each_member's_sign": {"agree": 3, "disagree": 0}, "on_each_pair's_order": {"agree": 3, "disagree": 0}, "mean_difference": -0.09, "mean_absolute_difference_as_percent_of_the_mean_size": 35.5, "mean_absolute_difference_in_changes_between_members_as_percent_of_their_mean_size": 8.9}}}, {"quantity": "shift from the substrate's own line, of a surface atom that the species has changed, in eV", "methods_and_checks": ["Plane-wave PAW DFT in VASP 6.6.1, as the difference of total energies with and without a core hole, corrected on a surface for the hole's periodic images. Each functional takes the same structure, which r²SCAN+rVV10 in our DFT code relaxed, mostly from a learned potential's proposal. Each element's binding energies are tied to one measured line, so the functionals' agreement on their size shows little, and it's their changes between members that test them. The runs have a frozen core, and on our test molecules r²SCAN's 2p shifts of Al, Si, P and S were on average 6 to 7% larger than all-electron PySCF's, by up to 0.6 eV, and some metals' were off by as large a share or more. A small shift whose initial- and final-state parts nearly cancel can be off by a larger one. A member with unlike atoms of an element gives the sort that its note names. Unless the quantity names an element, that atom can be of another element from one member to the next, as the one that binds comes first. Outside metals each face has its own zero, its vacuum level, so a change of binding energy between faces includes that of their potentials, and spectra wouldn't show it as it stands. Members can differ in their site and coverage, and their own records have the known errors."], "members": [{"member": "NH3", "note": "2p3/2 of surface Ga bonded to 3 N, and to N of the species; its sort is unchecked against measurements", "r²SCAN": 0.36, "HSE06": 0.4, "PBEsol": 0.35}, {"member": "PH3", "note": "2p3/2 of surface Ga bonded to 3 N, and to P of the species; its sort is unchecked against measurements", "r²SCAN": 0.39, "HSE06": 0.44, "PBEsol": 0.39}, {"member": "AsH3", "note": "2p3/2 of surface Ga bonded to 3 N, and to As of the species; its sort is unchecked against measurements", "r²SCAN": 0.41, "HSE06": 0.46, "PBEsol": 0.39}], "agreement": {"margin": 0.1, "all methods": {"on_each_member's_sign": {"agree": 3, "disagree": 0}, "on_each_pair's_order": {"agree": 0, "disagree": 0, "too_close_to_tell": 3}}, "HSE06 against r²SCAN": {"on_each_member's_sign": {"agree": 3, "disagree": 0}, "on_each_pair's_order": {"agree": 0, "disagree": 0, "too_close_to_tell": 3}, "mean_difference": 0.0467, "mean_absolute_difference_as_percent_of_the_mean_size": 12.1, "mean_absolute_difference_in_changes_between_members_as_percent_of_their_mean_size": null}, "PBEsol against r²SCAN": {"on_each_member's_sign": {"agree": 3, "disagree": 0}, "on_each_pair's_order": {"agree": 0, "disagree": 0, "too_close_to_tell": 3}, "mean_difference": -0.01, "mean_absolute_difference_as_percent_of_the_mean_size": 2.6, "mean_absolute_difference_in_changes_between_members_as_percent_of_their_mean_size": null}}}]}